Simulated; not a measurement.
{"formula": "BaNiIn4", "space_group": "Cmcm", "property": "electric field gradients and quadrupole couplings", "method": {"name": "r²SCAN", "program": "our DFT code", "known_error": "In our tests on 74 crystals, 83 quadrupole couplings of various elements lay typically 10% from the measured ones, and within 25% four times in five, though small ones can be far off."}, "notes": ["The gradients are for atoms at rest. Vzz is the tensor's principal value of largest size. A coupling is the size of eQVzz/h, for the isotope's tabulated quadrupole moment Q (Stone, IAEA, INDC(NDS)-0833, 2021). A site's number counts its element's sites in the structure's order.", "Spin–orbit coupling is left out, which can move the gradients at and beside In. In our tests it moved some heavy elements' by next to nothing, and Bi's in Bi₂Se₃ by over half.", "The gradient at Ni is less sure than the known error says. In our repeats of gradients over 0.3 × 10²¹ V/m² that passed our other checks, our DFT code's and VASP's sizes differed by over a quarter at 17 of 48 sites of Ni and 12 of 44 of Ir, against 4% of all others."], "caution": "Some of these results are doubtful; see the notes after them.", "values": {"sites": {"Ba": {"Vzz_1e21_V_per_m2": 5.56, "asymmetry": 0.76, "isotope": "137Ba", "quadrupole_coupling_size_MHz": 31.7, "highest_NQR_line_MHz": 17.3}, "Ni": {"Vzz_1e21_V_per_m2": -0.82, "asymmetry": 0.18, "isotope": "61Ni", "quadrupole_coupling_size_MHz": 3.2, "highest_NQR_line_MHz": 1.61}, "In1": {"Vzz_1e21_V_per_m2": -5.47, "asymmetry": 0.94, "Vzz_axis": "at 76° to its shortest bond (to In)", "isotope": "115In", "quadrupole_coupling_size_MHz": 102, "highest_NQR_line_MHz": 15.7}, "In2": {"Vzz_1e21_V_per_m2": -15.2, "asymmetry": 0.35, "Vzz_axis": "along b (towards a neighbouring Ni)", "isotope": "115In", "quadrupole_coupling_size_MHz": 283, "highest_NQR_line_MHz": 46.8}, "In3": {"Vzz_1e21_V_per_m2": 10.7, "asymmetry": 0.81, "Vzz_axis": "along b", "isotope": "115In", "quadrupole_coupling_size_MHz": 200, "highest_NQR_line_MHz": 31.5}}}, "structure": {"cell": {"a": 4.587, "b": 17.741, "c": 7.352}, "sites": [["Ba", "4c", 0, 0.3827, 0.25], ["Ni", "4c", 0, 0.7249, 0.25], ["In", "4a", 0, 0, 0], ["In", "4c", 0, 0.581, 0.25], ["In", "8f", 0, 0.1939, 0.0518]], "relaxed_in": "r²SCAN", "starting_structure": "a guess, made by putting other elements into another crystal's structure, and relaxing or resizing it with learned potentials"}, "ground_state": {"method": "r²SCAN", "program": "our DFT code", "energy_above_hull_meV_per_atom": 65, "magnetic_order": "none"}, "notes_on_the_results": {"notes": ["By Löwdin's projections, In1's p orbital along the axis of Vzz holds 0.67 electrons, and the two across it 0.59 each on average; In2's p orbital along the axis of Vzz holds 0.73 electrons, and the two across it 0.57 each on average; In3's p orbital along the axis of Vzz holds 0.62 electrons, and the two across it 0.74 each on average. These counts move charge from anions to cations, so they compare only between sites with like neighbours, and to about 0.03 electron. In our tests an imbalance of under 0.2 electron followed the gradient poorly.", "At Ba and Ni, a coarser mesh of k-points may change the gradient by up to a quarter, or by 0.04 × 10²¹ V/m² where it is small.", "Where the asymmetry is near 1, Vzz's sign and axis say little."]}, "run_times": {"this_property": ["Our DFT code, r²SCAN single point with electric field gradients, 2 runs (12 atoms): 15 s (360 k-points) and 28 s (756 k-points) on 16 vCPUs (AMD EPYC).", "Our DFT code, r²SCAN single point (12 atoms, 360 k-points): 23 s on 16 vCPUs (AMD EPYC).", "Together these used 18 vCPU-minutes."]}}